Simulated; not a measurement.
{"material": "amorphous Sn₁₀Si₅S₈₅", "nominal_atomic_percent": {"S": 85.0, "Si": 5.0, "Sn": 10.0}, "how_its_cells_were_made": "A learned potential (a NEP) cooled 6 melts of about 100 atoms (starting temperature 1200 K) at 0.7 K/ps, under 0.3 GPa, and another, PET-MAD, annealed them. VASP, in r²SCAN+rVV10 without spin, then relaxed each glass's atoms and volume at 0 K. The melts were cooled under a load, which was chosen to bring six trial glasses near their measured densities. So fast a quench leaves more disorder than a real glass has, and the composition may really crystallise or unmix.", "cell": "Number 1 of 6. One cell's values scatter about the glass's.", "atoms_in_the_cell": {"S": 85, "Si": 5, "Sn": 10}, "structure": {"method": "A learned potential's quench, last relaxed in r²SCAN+rVV10 by our DFT code.", "cubic_cell_side_angstrom": 13.866, "positions_angstrom": {"S": [[6.78, 1.74, 10.83], [6.53, 9.5, 12.53], [2.48, 13.31, 5.8], [12.55, 7.38, 0.36], [6.89, 9.59, 1.94], [10.54, 7.68, 0.22], [3.56, 9.7, 6.34], [9.84, 12.46, 12.21], [8.66, 1.35, 7.95], [2.29, 12.07, 12.66], [4.15, 4.03, 8.87], [3.59, 11.08, 9.27], [1.7, 1.06, 6.7], [13.83, 7.88, 9.98], [9.83, 4.58, 6.56], [8.37, 11.05, 6.7], [12.21, 10.01, 7.8], [0.71, 1.3, 1.72], [2.47, 7.72, 2.78], [2.62, 5.87, 3.7], [10.26, 6.07, 9.36], [12.0, 4.88, 2.87], [12.01, 2.81, 12.58], [9.18, 3.82, 4.71], [0.66, 4.65, 0.53], [2.13, 7.53, 12.84], [4.82, 6.18, 5.63], [10.42, 8.71, 12.28], [13.05, 1.68, 3.15], [11.06, 5.34, 11.03], [11.65, 2.81, 2.33], [6.7, 3.49, 6.69], [11.78, 2.65, 9.26], [13.84, 4.54, 8.01], [10.77, 3.12, 11.16], [8.03, 2.73, 1.35], [7.97, 9.54, 8.04], [1.6, 1.36, 9.92], [9.55, 12.51, 4.3], [0.71, 0.32, 8.43], [9.47, 9.56, 9.43], [11.02, 13.01, 8.78], [13.3, 9.29, 0.62], [11.93, 0.11, 0.41], [4.71, 1.45, 13.5], [11.53, 12.2, 4.63], [5.8, 2.88, 12.12], [3.31, 7.64, 9.51], [1.62, 4.89, 11.05], [0.23, 10.49, 7.16], [6.02, 6.77, 7.25], [13.05, 12.35, 0.87], [4.15, 7.98, 1.69], [13.11, 11.62, 11.24], [9.31, 0.36, 3.23], [10.64, 8.58, 5.15], [13.34, 4.78, 4.35], [3.41, 0.46, 10.3], [4.63, 10.58, 7.73], [5.74, 13.53, 3.91], [7.94, 5.33, 4.05], [1.52, 5.27, 6.87], [5.47, 13.85, 7.18], [0.86, 12.84, 4.45], [6.68, 12.98, 0.93], [7.19, 4.96, 9.97], [7.41, 8.5, 0.2], [6.64, 0.42, 5.55], [1.06, 7.15, 6.23], [11.85, 1.4, 6.27], [4.99, 3.33, 3.64], [11.57, 8.24, 6.94], [5.81, 8.27, 3.0], [2.97, 10.85, 0.39], [2.4, 1.88, 2.69], [3.07, 11.81, 2.15], [1.08, 10.81, 11.55], [8.74, 1.68, 13.65], [6.96, 12.24, 10.02], [9.95, 10.86, 1.37], [3.99, 4.73, 0.01], [12.06, 8.41, 3.69], [5.5, 13.48, 13.15], [1.54, 11.18, 3.56], [8.31, 6.68, 9.79]], "Si": [[1.72, 7.02, 10.8], [5.98, 4.86, 8.18], [2.11, 5.4, 13.05], [10.79, 1.14, 8.1], [6.11, 4.58, 4.94]], "Sn": [[8.61, 12.82, 8.38], [5.04, 1.75, 8.98], [1.49, 8.61, 8.16], [12.16, 3.86, 6.34], [6.07, 1.45, 2.17], [2.59, 4.21, 1.93], [12.05, 10.69, 2.71], [9.5, 13.36, 0.84], [8.34, 10.7, 11.34], [11.66, 10.79, 13.1]]}}, "density": {"method": "The volume that VASP's r²SCAN+rVV10 gave after the learned potential's quench.", "known_error": "It was about 4% under the measured density in 32 chalcogenide glasses and films.", "g_per_cm3": 2.52}, "thermal_conductivity": {"method": "Calculated by the harmonic theory of Allen and Feldman, in r²SCAN+rVV10 without spin, by our plane-wave PAW DFT code. That relaxed the cell's atoms again at its volume, to 0.003 eV/Å, and found its force constants by perturbation theory, at 300 eV and Γ. They were interpolated to 4×4×4 wavevectors. The long-ranged forces of the Born charges are left out in this cell, where the filled and empty levels at that k-point, which may be a defect's, lie within 0.5 eV, and the levels there are smeared by 0.05 eV. A mode's diffusivity sums its couplings to the others by the heat flux, and we gave that sum's delta function a Gaussian's standard deviation of 0.63 meV, which is four spacings of the lower half of the modes. The modes have Bose–Einstein statistics, and the structure is frozen at every temperature. Anharmonicity, the long free paths of sound waves, any electrons' heat and a film's interfaces are left out.", "known_error": "It usually reads low, and it failed its check on changes. For about 35 chalcogenide glasses and films at room temperature, it gave a median of about 0.75 of the measured value, and 0.6 to 1.15 for eight in ten. Most bulk selenides read about 0.7, as did Ge₂Sb₂Te₅, the best-measured film, while one laboratory's films and two Te-rich glasses mostly read high. It followed the changes among bulk Ge–Ga–Se glasses, but among like tellurides it did worse than assuming none. Other temperatures are unchecked, and many such glasses soften or crystallise below 600 K.", "cautions": ["Some of these results are doubtful; see the notes after them."], "at_300_k_w_per_m_k": 0.165, "along_x_y_and_z_at_300_k_w_per_m_k": [0.162, 0.143, 0.192], "by_temperature_w_per_m_k": {"100 K": 0.146, "150 K": 0.157, "200 K": 0.161, "250 K": 0.164, "300 K": 0.165, "400 K": 0.167, "500 K": 0.168, "600 K": 0.168}, "notes_on_the_results": {"cautions": ["In this cell, some interpolated modes away from Γ are imaginary, and are left out."]}}, "run_times": ["r²SCAN+rVV10 relaxation, perturbation theory and Allen–Feldman sums in our DFT code (100 atoms): 584 s on 16 vCPUs (Intel Xeon)."]}